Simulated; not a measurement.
{"material": "Pm-3m ZrRh₃(111) on P6₃/mmc Sr(0001)", "family": "joints between two conductors", "design": {"substrate": "Sr", "film": "ZrRh3", "fit": 1}, "method": "One abrupt interface between two stoichiometric slabs in vacuum, at 0 K, with the film strained to the substrate. Indices are on the axes of each space group's standard setting. Each crystal was relaxed beforehand in r²SCAN+rVV10 in VASP. The learned potential PET-MAD ranked its faces and endings, and with D3 chose the arrangement, and but for magnetic metals and some other magnets set the film's thinning and inner displacements and each slab's far face, which DFT holds as they are. r²SCAN+rVV10 in our DFT code (PAW, 480 eV, dipole correction) relaxed up to 6 Å on each side of the interface, and the same atoms of each slab alone, for up to three pairs of endings. The values are those of the pair with the highest work of separation less the cost of its two cuts, which is the potential's less what the bare slabs gain in DFT.", "check_against_measurements": {"summary": "The works were compared with published values for 30 pairs. The 6 pairs of solid elements, whose values rest on estimated surface energies, were 0.27 J/m² off (root mean square), but the 24 of a metal on a carbide, nitride or boride, mostly measured as liquid drops and then raised by 28% (the median by which the solid metals' calculated surface energies exceed their liquids' measured surface tensions), were 1.3 J/m² too high on average, and their differences hardly beat predicting none (1.15 against 1.26 J/m²). The work functions of 41 faces, nearly all of elements, were 0.31 eV off, and 0.11 eV too low on average. Works between other compounds, and the distance, are unchecked. About a fifth of the library was added after this comparison: most of its magnets, ordered alloys and semimetals, every crystal of over 24 atoms, and those with Pr, Nd or a noble gas.", "properties": {"work of separation": {"bar": "missed, with an error in a change of 1.18 J/m², against a bar of 0.45 and 1.44 for predicting no change", "least_change_taken_as_resolved": "1.45 J/m²"}, "contact potential": {"bar": "missed, with an error in a change of 0.41 eV, against a bar of 0.30 and 0.82 for predicting no change", "least_change_taken_as_resolved": "0.45 eV"}}}, "warnings": ["Nothing tests how far the two crystals would react in time, or whether this interface could be grown. Other faces, endings or oxygen contents can give very different values."], "substrate": {"formula": "Sr", "space_group": "P6_3/mmc", "lattice_lengths_A": [4.275, 4.275, 7.102], "face": "(0001)", "cells_in_the_ending": 1, "outer_planes_before_relaxing": "Sr, Sr at 3.6 Å", "bare_work_function_eV": 2.82}, "film": {"formula": "ZrRh3", "space_group": "Pm-3m", "lattice_lengths_A": [3.922, 3.922, 3.922], "face": "(111)", "cells_in_the_ending": 1, "outer_planes_before_relaxing": "ZrRh₃, ZrRh₃ at 2.3 Å", "on_the_relaxed_bare_face": "each element's outermost atom lies at a depth of 0.0 Å for Rh and 0.1 Å for Zr", "note": "The lattice lengths are the unstrained crystal's, and the bare levels the strained film's.", "bare_work_function_eV": 4.47}, "fit": "4 cells of ZrRh₃(111) on 7 of Sr(0001), with [1-10] along [5-4-10], in 110.8 Å² and 124 atoms; the film is strained by +2.0% and +2.0% in the plane and −1.0% along its normal", "values": {"work_of_separation_J_per_m2": 2.38, "shortest_distance_across_A": 2.73, "contact_potential_eV": 1.65}, "standard_errors": {}, "definitions": {"work_of_separation_J_per_m2": "The energy to part the interface into two relaxed slabs, with the film still strained.", "shortest_distance_across_A": "The shortest distance between an atom of the substrate and one of the film.", "contact_potential_eV": "The film's work function less the substrate's, on the bare faces that join."}, "search": ["the learned potential PET-MAD, with D3's dispersion, relaxed 32 placings, and has a work of separation of 2.37 J/m² for this one", "Sr ends, before relaxing and in one cell of its face, in Sr, Sr at 3.6 Å", "ZrRh₃ ends, before relaxing and in one cell of its face, in ZrRh₃, ZrRh₃ at 2.3 Å"], "other_endings": [], "bonding": "shortest distance across 2.73 Å (Rh–Sr, the film's atom first); contacts within 1.17 times their covalent radii and 0.7 Å of both atoms' shortest: Rh–Sr 16.2 per nm² at 2.73–3.28 Å, Zr–Sr 0.9 per nm² at 3.16 Å", "structure": {"cell_A": [[-2.138, 11.108, 0.0], [-8.551, -7.405, 0.0], [0.0, 0.0, 38.4]], "symbols": "Sr Sr Sr Sr Sr Sr Sr Sr Sr Sr Sr Sr Sr Sr Sr Sr Sr Sr Sr Sr Sr Sr Sr Sr Sr Sr Sr Sr Zr Rh Rh Rh Zr Rh Rh Rh Zr Rh Rh Rh Zr Rh Rh Rh Zr Rh Rh Rh Zr Rh Rh Rh Zr Rh Rh Rh Zr Rh Rh Rh Zr Rh Rh Rh Zr Rh Rh Rh Zr Rh Rh Rh Zr Rh Rh Rh Zr Rh Rh Rh Zr Rh Rh Rh Zr Rh Rh Rh Zr Rh Rh Rh Zr Rh Rh Rh Zr Rh Rh Rh Zr Rh Rh Rh Zr Rh Rh Rh Zr Rh Rh Rh Zr Rh Rh Rh Zr Rh Rh Rh Zr Rh Rh Rh", "substrate_atoms": 28, "positions_from_the_learned_potential_A": [[-6.4, -1.23, 7.09], [-4.27, -2.46, 10.54], [-6.44, -1.24, 14.02], [-4.76, -3.07, 17.72], [-8.54, 2.47, 7.09], [-6.41, 1.24, 10.54], [-8.6, 2.37, 14.1], [-5.7, 1.14, 17.71], [-4.27, 2.47, 7.09], [-2.13, 1.24, 10.54], [-4.26, 2.48, 13.97], [-1.76, 1.84, 17.73], [-6.4, 6.17, 7.09], [-4.27, 4.95, 10.54], [-6.46, 6.11, 13.97], [-4.3, 4.93, 17.43], [-8.54, -4.93, 7.09], [-8.54, 4.95, 10.54], [-8.51, -4.91, 14.08], [-8.28, 4.29, 17.74], [-2.13, 6.17, 7.09], [-8.54, -2.46, 10.54], [-2.2, 6.2, 13.97], [-8.88, -1.76, 17.71], [-2.13, -1.23, 7.09], [-2.13, 8.65, 10.54], [-2.24, -1.19, 14.09], [-2.9, 8.72, 17.74], [-5.39, 1.87, 31.28], [-6.45, -5.54, 31.31], [-8.06, 2.81, 31.31], [-5.94, 4.65, 31.31], [-7.53, 4.34, 29.14], [-4.33, 0.65, 29.14], [-4.86, 3.41, 29.14], [-6.99, 1.57, 29.14], [-7.53, -4.3, 26.9], [-6.46, 3.11, 26.9], [-6.99, 5.88, 26.9], [-9.13, 4.03, 26.9], [-5.39, 1.87, 24.71], [-6.45, -5.54, 24.67], [-8.05, 2.81, 24.67], [-5.93, 4.65, 24.67], [-7.51, 4.35, 22.34], [-4.31, 0.64, 22.45], [-4.87, 3.37, 22.46], [-7.0, 1.58, 22.44], [-8.59, 1.27, 20.31], [-6.45, 3.1, 20.12], [-6.98, 5.9, 20.12], [-9.19, 4.02, 20.28], [-4.32, -3.68, 31.28], [-7.52, 0.01, 31.31], [-6.99, -2.75, 31.31], [-4.87, -0.91, 31.31], [-6.46, -1.21, 29.14], [-5.4, 6.2, 29.14], [-3.79, -2.15, 29.14], [-5.92, -3.99, 29.14], [-8.6, 1.26, 26.9], [-5.39, -2.45, 26.9], [-5.93, 0.33, 26.9], [-8.06, -1.52, 26.9], [-4.33, -3.68, 24.71], [-7.53, 0.03, 24.68], [-7.0, -2.77, 24.68], [-4.84, -0.9, 24.68], [-6.46, -1.21, 22.49], [-5.42, 6.23, 22.47], [-3.77, -2.14, 22.44], [-5.93, -4.01, 22.44], [-7.53, -4.3, 20.32], [-5.43, -2.4, 20.3], [-5.94, 0.27, 20.3], [-7.99, -1.51, 20.3], [-1.11, 5.58, 31.28], [-2.17, -1.84, 31.31], [-3.78, 6.51, 31.31], [-1.66, 8.35, 31.31], [-3.26, 8.05, 29.14], [-8.6, -3.06, 29.14], [-9.14, -0.3, 29.14], [-2.71, 5.27, 29.14], [-3.25, -0.6, 26.9], [-2.18, 6.81, 26.9], [-2.72, 9.59, 26.9], [-4.86, 7.74, 26.9], [-1.11, 5.58, 24.71], [-2.18, -1.84, 24.67], [-3.79, 6.5, 24.67], [-1.66, 8.35, 24.67], [-3.26, 8.02, 22.35], [-8.61, -3.08, 22.44], [-9.14, -0.28, 22.44], [-2.67, 5.27, 22.47], [-4.32, 4.96, 20.49], [-2.16, 6.79, 20.11], [-2.69, 9.64, 20.28], [-4.86, 7.73, 20.12], [-0.04, 0.02, 31.28], [-3.24, 3.72, 31.31], [-2.71, 0.96, 31.31], [-0.59, 2.8, 31.31], [-2.19, 2.49, 29.14], [-9.67, 2.5, 29.14], [-8.07, -5.85, 29.14], [-1.64, -0.28, 29.14], [-4.32, 4.96, 26.9], [-1.12, 1.26, 26.9], [-1.65, 4.03, 26.9], [-3.79, 2.18, 26.9], [-0.05, 0.02, 24.72], [-3.25, 3.72, 24.67], [-2.71, 0.96, 24.67], [-0.59, 2.8, 24.67], [-2.2, 2.51, 22.34], [-9.65, 2.48, 22.48], [-8.06, -5.83, 22.48], [-1.66, -0.29, 22.48], [-3.24, -0.6, 20.32], [-1.08, 1.21, 20.29], [-1.64, 4.04, 20.12], [-3.81, 2.18, 20.11]], "relaxed_positions_A": [[-6.4, -1.23, 7.09], [-4.27, -2.46, 10.54], [-6.42, -1.23, 14.01], [-4.72, -3.03, 17.72], [-8.54, 2.47, 7.09], [-6.41, 1.24, 10.54], [-8.55, 2.39, 14.14], [-5.73, 1.17, 17.72], [-4.27, 2.47, 7.09], [-2.13, 1.24, 10.54], [-4.25, 2.48, 13.96], [-1.77, 1.82, 17.74], [-6.4, 6.17, 7.09], [-4.27, 4.95, 10.54], [-6.43, 6.14, 13.96], [-4.29, 4.94, 17.34], [-8.54, -4.93, 7.09], [-8.54, 4.95, 10.54], [-8.49, -4.89, 14.14], [-8.27, 4.33, 17.74], [-2.13, 6.17, 7.09], [-8.54, -2.46, 10.54], [-2.17, 6.19, 13.96], [-8.86, -1.79, 17.72], [-2.13, -1.23, 7.09], [-2.13, 8.65, 10.54], [-2.22, -1.2, 14.12], [-2.86, 8.71, 17.73], [-5.39, 1.86, 31.31], [-6.45, -5.56, 31.34], [-8.06, 2.79, 31.34], [-5.94, 4.63, 31.34], [-7.53, 4.33, 29.17], [-4.33, 0.63, 29.17], [-4.86, 3.39, 29.17], [-6.98, 1.55, 29.17], [-7.53, -4.32, 26.93], [-6.46, 3.09, 26.93], [-6.99, 5.87, 26.93], [-9.13, 4.02, 26.93], [-5.39, 1.86, 24.72], [-6.45, -5.56, 24.69], [-8.06, 2.81, 24.69], [-5.94, 4.64, 24.69], [-7.5, 4.34, 22.38], [-4.3, 0.64, 22.46], [-4.86, 3.38, 22.48], [-7.0, 1.57, 22.46], [-8.58, 1.24, 20.35], [-6.45, 3.11, 20.15], [-6.98, 5.92, 20.14], [-9.17, 4.02, 20.31], [-4.32, -3.7, 31.31], [-7.52, -0.0, 31.34], [-6.99, -2.76, 31.34], [-4.87, -0.92, 31.34], [-6.46, -1.23, 29.17], [-5.4, 6.18, 29.17], [-3.79, -2.16, 29.17], [-5.92, -4.0, 29.17], [-8.6, 1.24, 26.93], [-5.39, -2.46, 26.93], [-5.92, 0.31, 26.93], [-8.06, -1.54, 26.93], [-4.32, -3.69, 24.72], [-7.53, 0.02, 24.71], [-6.99, -2.77, 24.7], [-4.85, -0.91, 24.71], [-6.46, -1.22, 22.52], [-5.41, 6.21, 22.49], [-3.77, -2.15, 22.46], [-5.92, -4.02, 22.46], [-7.52, -4.28, 20.35], [-5.43, -2.4, 20.31], [-5.94, 0.27, 20.31], [-7.99, -1.51, 20.32], [-1.11, 5.56, 31.31], [-2.17, -1.86, 31.34], [-3.78, 6.49, 31.34], [-1.66, 8.33, 31.34], [-3.26, 8.03, 29.17], [-8.6, -3.07, 29.17], [-9.14, -0.31, 29.17], [-2.71, 5.25, 29.17], [-3.25, -0.61, 26.93], [-2.18, 6.79, 26.93], [-2.72, 9.57, 26.93], [-4.86, 7.72, 26.93], [-1.11, 5.57, 24.72], [-2.17, -1.85, 24.69], [-3.78, 6.51, 24.69], [-1.66, 8.34, 24.69], [-3.26, 8.01, 22.38], [-8.61, -3.09, 22.46], [-9.15, -0.29, 22.46], [-2.69, 5.26, 22.49], [-4.32, 4.95, 20.49], [-2.17, 6.79, 20.14], [-2.7, 9.65, 20.31], [-4.84, 7.73, 20.14], [-0.04, 0.0, 31.31], [-3.24, 3.7, 31.34], [-2.71, 0.94, 31.34], [-0.59, 2.78, 31.34], [-2.19, 2.48, 29.17], [-9.67, 2.48, 29.17], [-8.07, -5.87, 29.17], [-1.64, -0.3, 29.17], [-4.32, 4.94, 26.93], [-1.12, 1.24, 26.93], [-1.65, 4.02, 26.93], [-3.79, 2.16, 26.93], [-0.04, 0.01, 24.72], [-3.24, 3.7, 24.69], [-2.71, 0.96, 24.69], [-0.59, 2.78, 24.69], [-2.2, 2.51, 22.38], [-9.65, 2.46, 22.5], [-8.05, -5.83, 22.5], [-1.67, -0.3, 22.5], [-3.26, -0.61, 20.35], [-1.08, 1.22, 20.31], [-1.63, 4.04, 20.14], [-3.8, 2.18, 20.14]], "largest_force_eV_per_A": 0.016}, "run_times": ["structure search with the learned potential PET-MAD and D3 (124 atoms): 227 s on 16 vCPUs (AMD EPYC).", "r²SCAN+rVV10 relaxation of a slab in our DFT code, 2 runs (96 to 124 atoms): 122 to 428 s each on 16 vCPUs (AMD EPYC, Intel Xeon).", "r²SCAN+rVV10 single point of a slab in our DFT code (124 atoms): 280 s on 60 vCPUs (Intel Xeon).", "r²SCAN+rVV10 relaxation of a slab in our DFT code (28 atoms): 52 s on 16 vCPUs (AMD EPYC).", "r²SCAN+rVV10 single point of a slab in our DFT code (28 atoms): 89 s on 16 vCPUs (AMD EPYC).", "r²SCAN+rVV10 single point of a slab in our DFT code (96 atoms): 191 s on 16 vCPUs (Intel Xeon)."]}